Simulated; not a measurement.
{"formula": "Be2TeSe", "space_group": "I-42d", "property": "point defect", "of": {"defect": "Ni on Be's site"}, "method": {"name": "HSE06 supercell at one k-point, with the atoms held where r²SCAN left them after a search in PBEsol, and corrected for its size", "program": "VASP 6.6.1, with our DFT code for the band gap and the permittivities, and pydefect 0.10.1 for the correction", "known_error": "Twelve levels of V to Ni in five semiconductors, none an oxide or halide, lay 0.2 eV too near the valence band on average and up to 0.75."}, "notes": ["Where Ni has a partly filled d or f shell, its levels are less sure, since its structures and spins come from semilocal functionals, and a hybrid too can misplace such a shell.", "An electron that might trap itself beside it wasn't sought. Only the nearest neighbours are listed, so longer bonds may be left out.", "The remaining notes are on the crystal's structure and ground state.", "The gap in r²SCAN is typically 20 to 30% too narrow, by our tests.", "With spin–orbit coupling a gap in r²SCAN is usually too narrow, so it needn't be nearer the real one than the gap without."], "caution": "Some of these results are doubtful; see the notes after them.", "values": {"host_band_gap_eV": 2.95, "stable_charges": [0, -1], "transition_levels": [{"charges": "0/-1", "above_valence_band_eV": 1.57, "below_conduction_band_eV": 1.38}]}, "structure": {"cell": {"a": 5.412, "c": 10.811}, "sites": [["Be", "8d", 0.2779, 0.25, 0.125], ["Te", "4a", 0, 0, 0], ["Se", "4b", 0, 0, 0.5]], "relaxed_in": "r²SCAN", "starting_structure": "a calculated one from the Alexandria database"}, "ground_state": {"method": "r²SCAN", "program": "our DFT code", "energy_above_hull_meV_per_atom": 28, "magnetic_order": "none"}, "notes_on_the_results": {"notes": ["Charges from +2 to −2 were calculated, in a supercell of 48 atoms whose images lie 10.1 Å apart. There, at one mean-value k-point, away from Γ, VASP relaxed 23 defect structures with PBEsol, and then, with r²SCAN, the best at each charge that the defect held. A relaxation stops, often at its first step in the second functional, once it is predicted to gain under 4 meV more in the first or 8 meV in the second, and that gain is counted. One that runs out of steps may have up to 50 meV left. The size correction (after Kumagai and Oba) uses a static permittivity of 8.0.", "VASP then ran HSE06 on four of the defect's structures and on the perfect cell, with the atoms held. Those are the states that were stable in r²SCAN or might become so, with any other spin that lay lowest in PBEsol but that neither of the two could hold, and the hybrid hasn't tested any other charge. The valence-band top is the perfect cell's highest level, moved by r²SCAN's step from its k-point to the true top, and the gap of 3.0 eV is HSE06's by our DFT code. These values leave out spin–orbit coupling, which narrows the ground state's gap by 0.19 eV.", "As the Fermi level rises through the gap, the defect's charge goes from 0 to −1. (0/−1) lies 1.57 eV above the valence-band top and 1.38 eV below the conduction-band bottom. No positive state was found to be stable in the gap (though the crossing (+1/0) lies only 0.19 eV inside the valence band).", "Counting from the valence-band top, the study from r²SCAN's energies, in the same gap, has (+1/0) at 0.19 eV; (0/−1) at 1.73 eV.", "At a charge of 0, with two unpaired electrons and 83% of the atoms' spin on one Ni, it has 2 Se at 2.36 Å and 2 Te at 2.56 Å, where Be had 2 Se at 2.26 Å and 2 Te at 2.43 Å. At a charge of −1, with one unpaired electron and 95% of the atoms' spin on one Ni, it has 2 Se at 2.36 Å and 2 Te at 2.50 to 2.53 Å, where Be had 2 Se at 2.26 Å and 2 Te at 2.43 Å.", "HSE06 often makes so wide a gap too narrow, by a few tenths of an eV or, in the widest, by over 2 eV, so levels may lie further from one edge or both than is given, and one just inside the true gap may be missed."]}, "run_times": {"this_property": ["Our DFT code, r²SCAN single point (8 atoms, 75 k-points): 6 s on 4 vCPUs (Intel Xeon Platinum 8375C).", "Our DFT code, HSE06 single point with band energies (8 atoms, 75 k-points, bands at 1 k-point): 41 s on 16 vCPUs (AMD EPYC).", "Our DFT code, r²SCAN single point with band energies (8 atoms, 147 k-points, bands at 4 k-points): 9 s on 4 vCPUs (AMD EPYC).", "Our DFT code, r²SCAN DFPT Γ-point phonons, permittivity and Born charges with their ground state (8 atoms, 5×5×5 k-mesh, further k-points of its own for the field's response): 16 s on 16 vCPUs (AMD EPYC).", "pydefect, finite-size charge corrections, 25 runs: 2 to 4 s each on 4 vCPUs, summing to 60 s.", "Its runs, timed or not, include those on the perfect crystal, and the semilocal search for the defect's structures."]}}